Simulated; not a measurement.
{"material": "amorphous Al₆₈Si₃₂ oxynitride with 31% N", "family": "amorphous high-κ oxides", "design": {"base": "Al", "second": "Si", "second_percent": 32, "third": null, "third_percent": 0, "fourth": null, "fourth_percent": 0, "nitrogen": 31}, "nominal_atomic_percent": {"Al": 27.9, "N": 18.28, "O": 40.69, "Si": 13.13}, "method": "One cell of this glass, which learned potentials quenched from the melt and DFT then relaxed. One cell's values scatter about the glass's. Springs kept the hot anions from pairing. So fast a quench leaves more disorder than a real glass has, and the composition may really crystallise or unmix. VASP then calculated the cells in r²SCAN+rVV10 at one k-point, without spin. A cell counts as relaxed if no force is over 0.15 eV/Å. A learned potential proposes how the ions follow a strain or a field, and directions in which it slides are pinned. That can leave one cell's modulus a fifth too high. The moduli are Voigt's averages, an upper bound. Neighbours are counted within 1.32 times the cation's usual distance to its three nearest anions, and their means are over the cations. The mean bond length averages each kind of bond's median. The formation energy is from the elements' crystals and molecules, whose runs had their own cutoff and k-meshes, with no correction. The electrons' responses are plain r²SCAN's. The spectrum is of independent electrons on a finer mesh, with the empty bands raised by HSE06's shift. Tauc's line is fitted where α is 30,000 to 200,000 per cm, and no gap is given where it ends well below the cells' lowest transitions. The index is at 633 nm, from ε∞ in a finite field, with that spectrum's dispersion.", "check_against_measurements": {"summary": "Against measurements on dense films and bulk glasses of oxides and oxynitrides, this method's mean error, and its root-mean-square error in a change, were: density 1% low and 5% (45 cases); Young's modulus 18% low and 21% (29 cases); index 1% high and 3% (34 cases); dielectric constant κ 3% low and 37% (76 cases); Tauc gap 13% low and 23% (31 cases, and 1 with no value). Over amorphous materials of all sorts, they were 1% high and 2% for 50 bond lengths, and 1% high and 13% for 53 coordination numbers. No formation energy or thermal conductivity was compared.", "properties": {"density": {"bar": "met", "least_change_taken_as_resolved": "12%"}, "Young's modulus": {"bar": "missed, with an error in a change of 21% (23% among films), against a bar of 11% and 64% for predicting no change", "least_change_taken_as_resolved": "26%"}, "refractive index": {"bar": "missed, with an error in a change of 4.1% among films, against a bar of 3.5% and 19% for predicting no change", "least_change_taken_as_resolved": "7%"}, "dielectric constant κ": {"bar": "missed, with an error in a change of 37% (45% among films), against a bar of 15% and 90% for predicting no change", "least_change_taken_as_resolved": "57%"}, "Tauc gap": {"bar": "missed, with an error in a change of 23%, against a bar of 9% and 39% for predicting no change", "least_change_taken_as_resolved": "26%"}, "mean bond length": {"bar": "missed, with an error in a change of 2.7% among films, against a bar of 2% and 22% for predicting no change", "least_change_taken_as_resolved": "4%"}, "mean coordination number": {"bar": "missed, with an error in a change of 13% (15% among films), against a bar of 10% and 69% for predicting no change", "least_change_taken_as_resolved": "17%"}}}, "atoms_in_the_cell": {"Al": 29, "N": 19, "O": 41, "Si": 13}, "density_g_per_cm3": 3.085, "youngs_modulus_gpa": 174.035, "mean_coordination": 4.286, "mean_bond_length_angstrom": 1.802, "formation_energy_ev_per_atom": -2.46, "static_dielectric_constant": 8.596, "refractive_index": 1.799, "tauc_gap_ev": 4.328, "bulk_modulus_gpa": 124.166, "shear_modulus_gpa": 68.713, "electronic_dielectric_constant": 3.167, "hse06_gap_between_levels_at_gamma_ev": 3.976, "failures": [], "structure_from_the_learned_potential": {"cubic_cell_side_angstrom": 10.368, "positions_angstrom": {"Al": [[8.09, 2.654, 6.588], [7.193, 6.026, 2.591], [3.832, 1.112, 9.116], [0.144, 4.388, 8.277], [7.095, 8.09, 8.344], [2.251, 8.317, 3.895], [3.069, 9.208, 0.865], [6.463, 8.361, 5.663], [6.135, 0.507, 7.437], [4.903, 10.193, 3.063], [3.202, 5.607, 9.018], [4.145, 9.704, 6.225], [1.178, 9.344, 6.491], [8.786, 4.8, 0.785], [5.709, 9.728, 10.356], [8.949, 4.307, 4.006], [3.009, 8.602, 8.549], [4.051, 6.57, 6.169], [4.091, 2.86, 2.219], [0.101, 9.325, 9.671], [8.302, 7.804, 0.741], [0.387, 2.224, 6.266], [0.727, 6.435, 9.874], [1.798, 1.189, 1.144], [9.442, 2.144, 9.507], [7.768, 0.375, 1.444], [9.196, 8.196, 4.0], [0.182, 9.71, 2.38], [2.695, 3.965, 6.168]], "N": [[7.821, 0.922, 6.973], [7.415, 6.023, 0.59], [5.974, 9.048, 7.287], [8.842, 8.575, 7.749], [0.573, 7.969, 3.081], [3.928, 1.449, 3.589], [5.232, 8.972, 4.487], [3.557, 8.787, 2.542], [5.682, 1.049, 9.282], [1.31, 0.755, 2.805], [9.399, 10.025, 3.939], [1.603, 4.739, 9.557], [8.067, 4.12, 2.37], [6.103, 10.151, 1.701], [2.395, 9.752, 5.115], [3.477, 6.828, 4.376], [5.041, 0.977, 6.082], [9.255, 2.622, 4.985], [5.754, 2.678, 1.403]], "O": [[4.272, 3.49, 5.657], [3.388, 10.298, 7.915], [0.318, 7.848, 5.964], [8.344, 7.45, 2.53], [2.369, 7.157, 9.527], [3.338, 0.609, 0.446], [7.5, 5.325, 4.392], [8.031, 7.951, 5.204], [9.563, 0.376, 9.026], [5.645, 6.772, 2.691], [7.138, 8.713, 10.012], [7.939, 1.749, 0.151], [9.508, 2.793, 7.721], [8.041, 1.582, 2.773], [5.864, 6.519, 5.978], [6.806, 6.354, 8.429], [6.62, 3.802, 9.459], [9.894, 7.756, 10.205], [0.036, 0.39, 6.61], [1.83, 1.992, 5.293], [4.72, 5.53, 9.844], [9.42, 3.944, 9.777], [2.583, 2.919, 1.254], [8.666, 5.946, 6.545], [10.132, 5.503, 3.749], [4.225, 8.793, 9.946], [1.187, 3.641, 7.026], [2.068, 4.673, 4.721], [3.455, 8.032, 6.924], [9.16, 9.727, 1.188], [7.027, 3.999, 6.566], [10.275, 5.774, 1.148], [1.287, 9.646, 0.658], [0.821, 2.063, 10.211], [3.333, 5.37, 7.238], [4.137, 4.395, 2.996], [6.234, 2.693, 4.092], [3.168, 2.705, 9.044], [0.019, 6.2, 8.162], [2.072, 5.855, 2.36], [1.244, 9.066, 8.288]], "Si": [[6.379, 2.372, 10.196], [2.059, 3.245, 10.084], [4.65, 7.732, 3.439], [7.181, 5.499, 5.998], [8.976, 1.191, 4.08], [9.6, 7.21, 7.02], [6.906, 2.897, 2.621], [0.528, 6.298, 2.593], [6.33, 5.457, 9.7], [2.988, 5.317, 3.606], [2.3, 0.899, 4.185], [4.881, 2.183, 4.98], [9.035, 10.274, 7.488]]}}, "structure_relaxed_by_dft": {"cubic_cell_side_angstrom": 10.367, "positions_angstrom": {"Al": [[8.093, 2.66, 6.602], [7.195, 6.02, 2.587], [3.823, 1.098, 9.116], [0.151, 4.384, 8.288], [7.097, 8.087, 8.338], [2.252, 8.316, 3.897], [3.061, 9.186, 0.856], [6.456, 8.369, 5.658], [6.13, 0.504, 7.432], [4.899, 10.188, 3.054], [3.204, 5.618, 9.022], [4.139, 9.701, 6.209], [1.185, 9.348, 6.494], [8.787, 4.799, 0.786], [5.71, 9.717, 10.351], [8.947, 4.313, 4.014], [3.003, 8.607, 8.538], [4.048, 6.566, 6.17], [4.096, 2.86, 2.225], [0.097, 9.327, 9.682], [8.302, 7.799, 0.739], [0.391, 2.227, 6.279], [0.728, 6.436, 9.888], [1.792, 1.186, 1.147], [9.44, 2.142, 9.509], [7.77, 0.37, 1.443], [9.192, 8.188, 3.993], [0.174, 9.71, 2.375], [2.696, 3.959, 6.175]], "N": [[7.82, 0.924, 6.983], [7.414, 6.023, 0.585], [5.965, 9.043, 7.288], [8.841, 8.577, 7.742], [0.577, 7.973, 3.078], [3.923, 1.447, 3.585], [5.221, 8.975, 4.484], [3.555, 8.78, 2.537], [5.678, 1.042, 9.279], [1.285, 0.774, 2.816], [9.378, 10.021, 3.925], [1.612, 4.746, 9.568], [8.074, 4.118, 2.369], [6.104, 10.141, 1.699], [2.393, 9.757, 5.108], [3.475, 6.827, 4.376], [5.047, 0.968, 6.069], [9.259, 2.625, 4.988], [5.754, 2.679, 1.4]], "O": [[4.272, 3.488, 5.656], [3.382, 10.298, 7.901], [0.324, 7.85, 5.969], [8.358, 7.434, 2.524], [2.37, 7.167, 9.539], [3.323, 0.595, 0.441], [7.491, 5.33, 4.386], [8.014, 7.945, 5.186], [9.574, 0.379, 9.027], [5.647, 6.759, 2.699], [7.141, 8.707, 10.006], [7.939, 1.744, 0.15], [9.512, 2.794, 7.726], [8.047, 1.585, 2.762], [5.855, 6.524, 5.976], [6.823, 6.348, 8.412], [6.617, 3.798, 9.451], [9.891, 7.751, 10.201], [0.047, 0.398, 6.611], [1.837, 2.001, 5.307], [4.728, 5.546, 9.835], [9.423, 3.946, 9.779], [2.595, 2.911, 1.255], [8.675, 5.948, 6.536], [10.128, 5.516, 3.763], [4.221, 8.8, 9.931], [1.195, 3.641, 7.042], [2.068, 4.672, 4.727], [3.45, 8.034, 6.914], [9.16, 9.722, 1.178], [7.032, 4.003, 6.562], [10.275, 5.772, 1.151], [1.28, 9.644, 0.677], [0.813, 2.074, 10.224], [3.333, 5.368, 7.243], [4.137, 4.396, 2.999], [6.234, 2.69, 4.086], [3.163, 2.693, 9.04], [0.026, 6.199, 8.17], [2.07, 5.853, 2.359], [1.239, 9.069, 8.293]], "Si": [[6.373, 2.365, 10.191], [2.066, 3.249, 10.088], [4.652, 7.726, 3.436], [7.178, 5.508, 5.996], [8.985, 1.196, 4.077], [9.611, 7.208, 7.033], [6.908, 2.903, 2.616], [0.525, 6.303, 2.597], [6.342, 5.458, 9.693], [2.987, 5.319, 3.608], [2.291, 0.91, 4.186], [4.882, 2.178, 4.976], [9.039, 10.274, 7.489]]}}, "run_times": ["melt and quench on the learned potential PET-MAD-S 1.6 (with VASP's single points, to correct its pressure), 6 runs (100 to 102 atoms): 5,073 to 8,174 s each on 4 vCPUs (AMD EPYC, Intel Xeon).", "r²SCAN+rVV10 relaxation in VASP, 6 runs (100 to 102 atoms): 206 to 364 s each on 16 vCPUs (AMD EPYC, Intel Xeon).", "r²SCAN response to a field in VASP, 4 runs (100 to 102 atoms): 355 to 837 s each on 16 vCPUs (AMD EPYC, Intel Xeon).", "r²SCAN+rVV10 force constants in VASP, 4 runs (100 to 102 atoms): 348 to 658 s each on 16 vCPUs (AMD EPYC, Intel Xeon).", "r²SCAN+rVV10 elastic constants in VASP, 6 runs (100 to 102 atoms): 504 to 986 s each on 16 vCPUs (AMD EPYC, Intel Xeon).", "HSE06 levels in VASP, 4 runs (100 to 102 atoms): 76 to 143 s each on 16 vCPUs (AMD EPYC, Intel Xeon).", "r²SCAN optical spectrum in VASP, 4 runs (100 to 102 atoms): 231 to 751 s each on 16 vCPUs (AMD EPYC, Intel Xeon)."]}